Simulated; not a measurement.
{"formula": "LiNiPO4", "space_group": "Pnma", "property": "the electronic and static permittivities, Born charges and optical vibrations at Γ", "method": {"name": "the dielectric response, starting from the crystal as relaxed in PBE", "program": "our DFT code", "run_in": "PBE", "as_run": ["Our DFT code calculated the response to a field and the vibrations at Γ by perturbation theory in PBE, for the relaxed crystal, in its magnetic order."], "by_quantity": ["birefringence: PBE, of the electrons alone, at long wavelengths; in size", "refractive index: PBE, of the electrons alone, at long wavelengths"], "in_general": "Perturbation theory gives the electronic permittivity and, except in most magnets, the Born charges. Where it can't take the ground state's functional, another stands in. Harmonic vibrations give the ions' part. Against measurements, r²SCAN's electronic permittivity was typically 5% off (HSE06's 2%), at worst 31% high or 66% low, and the top frequency 3%. Across 120 crystals, r²SCAN's static permittivity was typically 4% off below 20, and 21% above. Our DFT code gives the electrons' response and force constants. A repeat uses VASP. Our own scripts take slopes where runs give only forces or Berry phases, impose symmetry and sum rules, find the modes, and apply Gonze and Lee's formulas.", "caveats": ["In our tests r²SCAN's ε∞ was 7% above measurement in GaAs, but 29% in Cu₂O, whose band edge has d states."]}, "notes": ["Our DFT code calculated the response to a field and the vibrations at Γ by perturbation theory in PBE, for the relaxed crystal, in its magnetic order."], "caution": "Some of these results are doubtful; see the notes after them.", "structure": {"cell": {"a": 10.113, "b": 5.92, "c": 4.722}, "sites": [["Li", "4a", 0, 0, 0], ["Ni", "4c", 0.2253, 0.25, 0.4875], ["P", "4c", 0.4053, 0.25, 0.9203], ["O", "4c", 0.0485, 0.25, 0.7014], ["O", "4c", 0.4016, 0.25, 0.2457], ["O", "8d", 0.1667, 0.5419, 0.2782]], "relaxed_in": "PBE", "starting_structure": "a measured one from the Crystallography Open Database"}, "values": {"electronic_permittivity": 4.08, "static_permittivity": 9.0, "refractive_index": 2.021, "birefringence": 0.037, "lowest_optical_vibration_at_Γ_in_cm⁻¹": 104, "highest_vibration_at_Γ_without_the_longitudinal_shift_in_cm⁻¹": 1070, "highest_vibration_at_Γ_with_the_longitudinal_shift_in_cm⁻¹": 1105}, "notes_on_the_results": {"notes": ["Electronic permittivity ε∞, with the ions held: 4.13 along a, 4.14 along b and 3.99 along c, with a mean of 4.08. Well below the gap and above the vibrations, the mean gives a refractive index of 2.021, and the birefringence is 0.037. In PBE, whose gaps are usually too narrow, the least direct gap is only 1.49 eV, so the index and the figures that follow from it may be too large. In our tests r²SCAN's ε∞ was 7% above measurement in GaAs, but 29% in Cu₂O, whose band edge has d states.", "Born charges in e, as means over directions: Li +1.14 (principal values +0.84, +1.20 and +1.39), Ni +2.15 (principal values +1.92, +2.26 and +2.28), P +3.45 (principal values +3.14, +3.45 and +3.77), O1 −1.71 (principal values −2.68, −1.31 and −1.15), O2 −1.67 (principal values −2.58, −1.34 and −1.08), O3 −1.68 (principal values −2.28, −1.71 and −1.07).", "Static permittivity, with the ions free and the cell held: 9.60 along a, 8.89 along b and 8.51 along c, with a mean of 9.00. Of the 4.91 that the ions add to the mean, 1.02 comes from the vibration at 239 cm⁻¹ (kinetic energy 58% Li, 21% O and 13% Ni), 0.75 from that at 206 cm⁻¹ (34% O, 33% Li and 25% Ni) and 0.61 from that at 341 cm⁻¹ (53% Li and 38% O). The polar vibrations' mean frequency, weighted by what each adds and taken over inverse squares, is 288 cm⁻¹. That leaves out those under 186 cm⁻¹, which together add only 0.09.", "Optical vibrations at Γ, without the longitudinal shift, run from 104 to 1070 cm⁻¹, and number 81. The lowest one's kinetic energy is 53% Ni, 35% O and 12% P, and the highest one's 56% O and 43% P. With the field that a long polar wave brings, the highest frequency in any direction is 1105 cm⁻¹."], "on_the_method": {"caveats": ["In PBE, whose gaps are usually too narrow, the least direct gap is only 1.49 eV, so the index and the figures that follow from it may be too large."]}}, "run_times": {"this_calculation": ["Our DFT code, PBE DFPT Γ-point phonons, permittivity and Born charges with their ground state (28 atoms, 80 k-points, 320-point k-mesh for the field's response in a reduced basis, spin-polarised): 18 min on 16 vCPUs (AMD EPYC)."]}}